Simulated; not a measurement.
{"formula": "Na2HgPb", "space_group": "F-43m", "property": "optical response and colour of a metal", "method": {"name": "r²SCAN", "program": "dft", "known_error": "In our tests on 21 metals, its reflectance near 633 nm missed the measured one by 4 percentage points in the median, but by 19 to 28 in copper, TiN and AuAl₂, and in an earlier test by 38 in VN."}, "notes": ["The spectrum is that of independent particles, without local fields or spin–orbit coupling. The free electrons' damping isn't calculated, but taken as 0.1 eV. The transitions between bands are smeared by 0.1 eV, and their lifetimes, which would smooth peaks and dips, are left out.", "A reflectance is a flat surface's at normal incidence, and the colour is that of its mirror reflection in daylight. They and ε are means over polarisations. The film is free-standing and has that mean ε, and the sunlight is AM1.5G. The sphere is far smaller than the wavelength, and a value for a range is a mean over photon energy. The dip is the lowest clear local minimum from 390 to 750 nm, and its place is only rough.", "The lowest plasmon is taken as the first energy at which ε₁ rises through zero with an ε₂ under 2, or under 5 if that zero is sharp. The strongest peak of energy loss can lie far higher. Over 8 eV ε₁ often grazes zero, so the plasmon can be many eV wide, and another zero could have counted. Its energy hasn't been tested against measurement."], "values": {"unscreened_plasma_energy_of_free_electrons_eV": 3.34, "lowest_plasmon_eV": 9.41, "interband_onset_eV": null, "reflectance_percent": {"450 nm": 61, "550 nm": 70, "633 nm": 58, "650 nm": 56}, "permittivity_at_633_nm": {"ε1": 12, "ε2": 33}, "dip_in_reflectance": {"wavelength_nm": 400, "reflectance_percent": 57}, "interband_ε2": {"0.5 eV": 24, "0.75 eV": 24, "1 eV": 21, "1.25 eV": 18, "1.5 eV": 18, "2 eV": 36, "3 eV": 13, "5 eV": 2.8}, "colour_CIELAB": {"L*": 85, "a*": -7, "b*": 4, "C*": 8}, "sunlight_absorbed_by_an_opaque_piece_percent": 43, "daylight_through_a_10_nm_film_percent": 13, "absorption_of_a_small_sphere_in_water_um2_per_um3": {"400 to 700 nm": 13, "700 to 1350 nm": 4.9}, "mean_interband_ε2_from_800_to_2500_nm": 21}, "structure": {"cell": {"a": 7.365}, "sites": [["Na", "4a", 0, 0, 0], ["Na", "4c", 0.25, 0.25, 0.25], ["Hg", "4b", 0.5, 0.5, 0.5], ["Pb", "4d", 0.75, 0.75, 0.75]], "relaxed_in": "r²SCAN", "starting_structure": "a calculated one from the Materials Cloud three-dimensional crystals database, as copied in the data set Massive Atomic Diversity"}, "ground_state": {"method": "r²SCAN", "program": "dft", "energy_above_hull_meV_per_atom": 18, "magnetic_order": "none"}, "notes_on_the_results": {"notes": ["The mean ε₁ first rises through zero at 0.71 eV, but with an ε₂ of 28 that is too damped to count as a plasmon. The lowest zero that is sharp, or has little loss, is the plasmon at 9.41 eV.", "Up to 8 eV, the mean ε₂ of the transitions between bands has a local peak of 41 at 2.1 eV. It is already over 1 at 0.3 eV, the lowest energy that is looked at, so no onset is given. A clear window, in which it stays under 1 just above the plasmon, is looked for only where the plasmon lies under 5 eV.", "The absorption of a small sphere of it in water has no strong, clear peak between 0.5 and 5 eV, but rises to 186 μm² per μm³ by 5 eV. The sphere's plasmon needs ε₁ near −3.5 and a small ε₂.", "The remaining notes are on the crystal's structure and ground state.", "Spin–orbit coupling takes the ground state's density of states at the Fermi level from 0.14 to 0.11 per eV per atom."]}, "run_times": {"this_property": ["r²SCAN single point with independent-particle optics (4 atoms, 9×9×9 k-mesh, 29 empty bands): 2.0 min on 4 vCPUs (AMD EPYC)."]}}